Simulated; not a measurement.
{"formula": "SrIn2Ga2", "space_group": "I4/mmm", "property": "Bader charges", "method": {"name": "r²SCAN, with Bader's analysis of the density", "program": "our DFT code", "known_error": "In our tests on over 100 crystals, our DFT code's and VASP's mean charges of an element differed by 0.01 e in the median, and by about 0.3 e at most, in perchlorates, where our DFT code's match a calculation with all the electrons."}, "notes": ["A Bader charge is not an oxidation state: in a salt it's usually smaller, and in an alloy it also counts how the atoms share the space.", "Our own script averages the atoms' charges, and gives any maximum of the density on a bond between two like atoms of a non-metal or metalloid to those atoms.", "Electrons between the atoms, as in an electride, count as an atom's unless the density has a maximum there."], "structure": {"cell": {"a": 4.682, "c": 11.247}, "sites": [["Sr", "2a", 0, 0, 0], ["In", "4d", 0, 0.5, 0.25], ["Ga", "4e", 0, 0, 0.3899]], "relaxed_in": "r²SCAN", "starting_structure": "a calculated one from the Alexandria database"}, "values": {"mean_charges_e": {"Sr": 1.4, "In": -0.18, "Ga": -0.52}, "mean_basin_volumes_Å3": {"Sr": 21.0, "In": 26.8, "Ga": 24.4}}, "ground_state": {"method": "r²SCAN", "program": "our DFT code", "energy_above_hull_meV_per_atom": 3, "magnetic_order": "none"}, "run_times": {"this_property": ["Our DFT code, r²SCAN single point with Bader charges (5 atoms, 864 k-points): 20 s on 4 vCPUs (Intel Xeon)."]}}